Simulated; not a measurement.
{"formula": "NaNiO2", "space_group": "C2/m", "property": "relaxed structure and ground state", "method": {"name": "r²SCAN+rVV10", "program": "dft", "in_general": "The crystal is relaxed with density functional theory in a plane-wave PAW code, using r²SCAN+rVV10, with spin. That is r²SCAN, a meta-GGA functional, with the nonlocal rVV10 term for dispersion forces. DFT starts from a learned potential's guess (PET-MAD or PET-OMat) where that lies near the starting structure, and from the starting structure too where the guess goes far. A few collinear magnetic orders are tried wherever a moment survives, and the relaxation keeps the starting symmetry unless such an order lowers it. All this is at 0 K, for perfectly ordered crystals, without zero-point energy, spin–orbit coupling or a Hubbard U."}, "caution": "Some of these results are doubtful; see the notes after them.", "values": {"volume_Å3_per_atom": 9.66, "density_g_per_cm3": 4.89, "formation_energy_eV_per_atom": -1.446, "cohesive_energy_eV_per_atom": 4.38, "band_gap_eV": 0.18, "least_direct_gap_eV": 0.6, "magnetic_order": "ferromagnetic", "net_spin_moment_μB_per_formula_unit": 1.0, "largest_atomic_spin_moment_μB": 0.83}, "structure": {"cell": {"a": 5.309, "b": 2.817, "c": 5.523, "beta": 110.76}, "sites": [["Na", "2a", 0, 0, 0], ["Ni", "2d", 0, 0.5, 0.5], ["O", "4i", 0.2143, 0, 0.6972]], "relaxed_in": "r²SCAN+rVV10", "starting_structure": "a measured one from the Crystallography Open Database", "before_relaxation": {"space_group": "C2/m", "cell": {"a": 5.33, "b": 2.86, "c": 5.59, "beta": 110.5}, "sites": [["Na", "2a", 0, 0, 0], ["Ni", "2d", 0, 0.5, 0.5], ["O", "4i", 0.222, 0, 0.705]]}}, "measured": ["Measured at an unlisted temperature: a = 5.330 Å, b = 2.860 Å, c = 5.590 Å and β = 110.50° (Dyer et al., Journal of the American Chemical Society 76, 1499, 1954; COD 4124638). The relaxed volume is 3.2% smaller. In the measured cell, the relaxed fractional coordinates put every atom within 0.05 Å of its measured place."], "notes_on_the_results": {"notes": ["Relaxed NaNiO₂: space group C2/m, 4 atoms in the primitive cell, 9.66 Å³ per atom, 4.89 g/cm³", "Neighbours: Na has 6 O (4 at 2.30 and 2 at 2.33 Å) [NaO₆ octahedron, angles 76 to 104°]. Ni has 6 O (4 at 1.89 and 2 at 2.16 Å) [NiO₆ octahedron, uneven bonds, angles 84 to 96°]. O has 3 Ni (2 at 1.89 and 1 at 2.16 Å, the nearest two 96° apart) and 3 Na (2 at 2.30 and 1 at 2.33 Å). The shortest Na–Na distance is 2.82 Å, Ni–Ni 2.82 Å and Na–Ni 3.08 Å.", "Formation energy: −1.446 eV per atom, from bcc Na (space group Im-3m), ferromagnetic fcc Ni (space group Fm-3m) and O₂ molecules.", "Magnetism: undecided, since the lowest states are too close to rank with confidence. One has opposed spins and no net moment, and the results here are for another, which is ferromagnetic, with a net moment of 1.00 μB per formula unit (μ₀M = 0.302 T). The moments within atomic spheres, whose radii are about 0.4 of each atom's shortest bond and so grow with it, are Ni 0.83, O 0.06 μB.", "No state is clearly lower than this one, of those found from 12 collinear starts. On the structure relaxed from parallel spins, rougher runs with fewer k-points give the states these energies in meV per Ni, by the share of Ni–Ni pairs that are opposed: none at 2.82 Å, none at 3.01 Å and all at 5.40 Å, 0.0; none at 2.82 Å, none at 3.01 Å and half at 5.40 Å, 0.0; parallel, 0; none at 2.82 Å, half at 3.01 Å and half at 5.40 Å, 0.0; all at 2.82 Å, half at 3.01 Å and half at 5.40 Å, +3.7. With each relaxed and with the full k-points, the best other state lies 0.1 meV per Ni lower. That is within these runs' error, and here parallel spins are shown. The gap depends on the order: in r²SCAN+rVV10 and on the same k-points, the other state, with opposed spins and no net moment, has a gap that is 0.36 eV wider. In the rougher runs, an opposed order at +3.6 meV per Ni has a gap in r²SCAN+rVV10 that is 0.53 eV wider than parallel spins'. The list leaves out further states, from +1.5 up.", "Band gap (r²SCAN+rVV10): 0.18 eV, indirect, from the zone-boundary point k = (0, 0, 0.5) to a point near k = (0, 0.29, 0.5). Both edges belong to the majority spin. The least direct gap within one spin is 0.60 eV, at a point near k = (0, 0.24, 0.5). Here k is in the reciprocal axes of the conventional cell."]}, "run_times": {"this_calculation": ["r²SCAN+rVV10 single point, 15 runs: from 4 s (4 atoms, 240 k-points, spin-polarised) to 9 s (4 atoms, 1,152 k-points, spin-polarised) on 4 vCPUs (AMD EPYC), summing to 76 s.", "r²SCAN+rVV10 single point, 7 runs (spin-polarised): from 4 s (8 atoms, 200 k-points, light settings) to 19 s (16 atoms, 96 k-points, light settings) on 16 vCPUs (AMD EPYC), summing to 76 s.", "r²SCAN+rVV10 relaxation, 2 runs (spin-polarised): 16 s (4 atoms, 500 k-points, 7 steps) and 33 s (16 atoms, 288 k-points, 5 steps) on 16 vCPUs.", "r²SCAN+rVV10 single point with band energies (4 atoms, 1,152 k-points, bands at 814 k-points, spin-polarised): 16 s on 16 vCPUs (Intel Xeon).", "r²SCAN+rVV10 single point with band energies (4 atoms, 1,152 k-points, bands at 33 k-points, spin-polarised): 10 s on 4 vCPUs (AMD EPYC).", "Together these used 43 vCPU-minutes."]}}